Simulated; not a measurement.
{"formula": "CaV2O6", "space_group": "C2/m", "property": "point defect", "of": {"defect": "interstitial V"}, "method": {"name": "HSE06 supercell at one k-point, with the atoms held where r²SCAN left them after a search in PBEsol, and corrected for its size", "program": "VASP 6.6.1, with our DFT code for the band gap and the permittivities, and pydefect 0.10.1 for the correction", "known_error": "This sort of defect wasn't checked systematically, but donors' levels deeper than 0.1 eV were 0.3 eV from measured ones on average, and anion vacancies' 0.5 eV."}, "notes": ["Charges from +5 to −1 were calculated, in a supercell of 54 atoms whose images lie 9.5 Å apart. There, at one mean-value k-point, away from Γ, VASP relaxed 25 defect structures with PBEsol, and then, with r²SCAN, the best at each charge that the defect held. A relaxation stops, often at its first step in the second functional, once it is predicted to gain under 4 meV more in the first or 8 meV in the second, and that gain is counted. One that runs out of steps may have up to 50 meV left. The size correction (after Kumagai and Oba) uses a static permittivity of 7.4 to 17.5 by axis.", "Only its likeliest places were calculated, so a lower one may have been missed. Only the nearest neighbours are listed, so longer bonds may be left out.", "The remaining notes are on the crystal's structure and ground state.", "In our tests on thirteen oxides of pentavalent V, the gap in r²SCAN was from 13% narrower than the measured one to 30% wider, and more often wider."], "caution": "Some of these results are doubtful; see the notes after them.", "values": {"host_band_gap_eV": 4.51, "stable_charges": null, "transition_levels": [{"charges": "+5/+4", "above_valence_band_eV": 0.82, "below_conduction_band_eV": 3.69}, {"charges": "+4/+3", "above_valence_band_eV": 1.29, "below_conduction_band_eV": 3.22}, {"charges": "+3/+1", "above_valence_band_eV": null, "below_conduction_band_eV": null}, {"charges": "+1/0", "above_valence_band_eV": 3.12, "below_conduction_band_eV": 1.39}, {"charges": "0/-1", "above_valence_band_eV": 3.19, "below_conduction_band_eV": 1.31}]}, "structure": {"cell": {"a": 10.114, "b": 3.636, "c": 7.131, "beta": 103.5}, "sites": [["Ca", "2a", 0, 0, 0], ["V", "4i", 0.2362, 0, 0.6712], ["O", "4i", 0.0902, 0, 0.7284], ["O", "4i", 0.246, 0, 0.3964], ["O", "4i", 0.3601, 0, 0.874]], "relaxed_in": "r²SCAN", "starting_structure": "a calculated one from the Materials Project"}, "ground_state": {"method": "r²SCAN", "program": "our DFT code", "energy_above_hull_meV_per_atom": 0, "magnetic_order": "none"}, "notes_on_the_results": {"notes": ["VASP then ran HSE06 on seven of the defect's structures and on the perfect cell, with the atoms held. Those are the states that were stable in r²SCAN or might become so, and the hybrid hasn't tested any other charge. The valence-band top is the perfect cell's highest level, moved by r²SCAN's step from its k-point to the true top, and the gap of 4.5 eV is HSE06's by our DFT code.", "The study in r²SCAN has these doubts. At a charge of +2 the search missed a lower structure, that of the next charge, so its energy and levels aren't settled. That charge may be the lowest in mid-gap, so the energy there isn't settled. The hybrid ran only on its structures, so a level beside a charge of +2 isn't settled here either.", "As the Fermi level rises through the gap, the defect's charge seems to go from +5 to +4, then +3, then +1, then 0, then −1. (+5/+4) lies 0.82 eV above the valence-band top and 3.69 eV below the conduction-band bottom. (+4/+3) lies 1.29 eV above the valence-band top and 3.22 eV below the conduction-band bottom. (+3/+1) isn't settled, and came out 2.33 eV above the valence-band top and 2.18 eV below the conduction-band bottom. It takes more than one electron at once (negative U), and there the charge +2 lies 0.61 eV higher. (+1/0) lies 3.12 eV above the valence-band top and 1.39 eV below the conduction-band bottom. (0/−1) lies 3.19 eV above the valence-band top and 1.31 eV below the conduction-band bottom.", "Counting from the valence-band top, the study from r²SCAN's energies, in the same gap, has (+5/+4) at 1.19 eV; (+4/+3) at 1.45 eV; (+3/+1) at 2.58 eV; (+1/0) at 3.28 eV; (0/−1) at 3.55 eV. Not all of that study's levels are settled.", "At a charge of +3, with two unpaired electrons and 91% of the atoms' spin on one V, it has 6 O at 2.01 to 2.08 Å. At a charge of +4, with one unpaired electron and 82% of the atoms' spin on one V, it has 5 O at 1.72 to 1.91 Å, and one O atom has moved 0.7 Å towards it. At a charge of +1, with four unpaired electrons and 90% of the atoms' spin on three V, it has 6 O at 1.98 to 2.14 Å. At a charge of +5, it has 5 O at 1.72 to 1.93 Å. At a charge of 0, with three unpaired electrons and 88% of the atoms' spin on four V, it has 6 O at 1.95 to 2.16 Å.", "At a charge of 0, HSE06 leaves a force of 1.5 eV/Å, net of any in the perfect cell, on an atom, so that state might gain up to some tenths of an eV by relaxing.", "Where V has a partly filled d or f shell, its levels are less sure, since its structures and spins are r²SCAN's, and a hybrid too can misplace such a shell. At a charge of +5 the correction for the cell's size is 4.6 eV. It takes the charge as a point, and hasn't been tested here at so high a charge, so what rests on that state is less sure than usual.", "The charge 0 is stable by only 0.03 eV, which is within this method's error, so it may not be stable at all. In such a compound of V, HSE06's gap may be too wide as well as too narrow, and the levels' depths err with it.", "The remaining notes are on the crystal's structure and ground state.", "Only estimates put some other structures of this formula higher, so one may still be lower. They rest partly on stored DFT results in our DFT code's r²SCAN and our DFT code's r²SCAN+rVV10, shifted by a fit to the scale of our DFT code's r²SCAN, and partly on a structure that a learned potential relaxed, and DFT didn't."]}, "run_times": {"this_property": ["Our DFT code, r²SCAN single point (9 atoms, 100 k-points): 4 s on 4 vCPUs (AMD EPYC 9R45).", "Our DFT code, HSE06 single point with band energies (9 atoms, 50 k-points, bands at 4 k-points): 35 s on 16 vCPUs (AMD EPYC).", "Our DFT code, r²SCAN single point with band energies (9 atoms, 162 k-points, bands at 4 k-points): 9 s on 4 vCPUs (AMD EPYC).", "Our DFT code, r²SCAN DFPT Γ-point phonons, permittivity and Born charges with their ground state (9 atoms, 100 k-points, 100-point k-mesh for the density and further k-points of its own for the field's response): 62 s on 4 vCPUs (Intel Xeon Platinum 8488C).", "pydefect, finite-size charge corrections, 36 runs: 2 to 3 s each on 4 vCPUs, summing to 82 s.", "Its runs, timed or not, include those on the perfect crystal, and the semilocal search for the defect's structures."]}}